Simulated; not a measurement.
{"formula": "NiRh6Ir", "space_group": "C2/m", "property": "electric field gradients and quadrupole couplings", "method": {"name": "r²SCAN", "program": "our DFT code", "known_error": "These runs use our DFT code's usual PAW data, as the ground state did."}, "notes": ["The gradients are for atoms at rest. Vzz is the tensor's principal value of largest size. A coupling is the size of eQVzz/h, for the isotope's tabulated quadrupole moment Q (Stone, IAEA, INDC(NDS)-0833, 2021). A site's number counts its element's sites in the structure's order.", "Spin–orbit coupling is left out, which can move the gradients at and beside Ir. In our tests it moved some heavy elements' by next to nothing, and Bi's in Bi₂Se₃ by over half.", "The gradients are those of the magnetic state, whose order, uneven filling of the orbitals or slight distortion can give a site a gradient or an asymmetry that the structure's symmetry forbids. Where it makes a site's atoms differ, the largest is given. An NQR line leaves out the hyperfine field of that order, which would split it.", "The remaining notes are on the crystal's structure and ground state.", "r²SCAN can give a metal moments that are too large, or that the real one lacks, and can choose the wrong order."], "caution": "Some of these results are doubtful; see the notes after them.", "structure": {"cell": {"a": 8.442, "b": 3.777, "c": 7.559, "beta": 116.67}, "sites": [["Ni", "2a", 0, 0, 0], ["Rh", "4i", 0.2467, 0, 0.3712], ["Rh", "4i", 0.2528, 0, 0.8787], ["Rh", "4i", 0.4988, 0, 0.2495], ["Ir", "2c", 0, 0, 0.5]], "relaxed_in": "r²SCAN", "starting_structure": "a calculated one from the Alexandria database"}, "values": {"sites": {"Ni": {"Vzz_1e21_V_per_m2": 1.38, "asymmetry": 0.42, "isotope": "61Ni", "quadrupole_coupling_size_MHz": 5.43, "highest_NQR_line_MHz": 2.79}, "Rh1": {"Vzz_1e21_V_per_m2": -0.92, "asymmetry": 0.94}, "Rh2": {"Vzz_1e21_V_per_m2": -0.55, "asymmetry": 0.82}, "Rh3": {"Vzz_1e21_V_per_m2": -0.48, "asymmetry": 0.24}, "Ir": {"Vzz_1e21_V_per_m2": -1.91, "asymmetry": 0.93, "Vzz_axis": "towards a neighbouring Rh", "isotope": "191Ir", "quadrupole_coupling_size_MHz": 37.6, "highest_NQR_line_MHz": 21.4}}}, "ground_state": {"method": "r²SCAN", "program": "our DFT code", "energy_above_hull_meV_per_atom": 20, "magnetic_order": "antiferromagnetic", "kind_of_order_is_decided_in_this_method": false}, "notes_on_the_results": {"notes": ["At Ir, a coarser mesh of k-points changes the gradient by 6%.", "By Löwdin's projections in our DFT code, Ir's d orbitals hold 7.81 electrons, and dxy + dx²−y² − (dxz + dyz)/2 − dz² is −0.05, with z along the axis of Vzz. These counts move charge from anions to cations, so they compare only between sites with like neighbours, and to about 0.03 electron. A positive imbalance makes Vzz more positive, but uneven p orbitals, which aren't counted, often outweigh it.", "The gradient at Ir is less sure than the known error says.", "The gradient at Ni is less sure than the known error says. In our repeats of gradients over 0.3 × 10²¹ V/m² that passed our other checks, our DFT code's and VASP's sizes differed by over a quarter at 17 of 48 sites of Ni, against 4% of the sites of most other elements.", "At Ni, Rh1, Rh2 and Rh3, a coarser mesh of k-points may change the gradient by up to a quarter, or by 0.04 × 10²¹ V/m² where it is small.", "Where the asymmetry is near 1, Vzz's sign and axis say little.", "The remaining notes are on the crystal's structure and ground state.", "The magnetic order is undecided, since the lowest states are too close to rank with confidence."]}, "run_times": {"this_property": ["Our DFT code, r²SCAN single point with electric field gradients (16 atoms, 960 k-points, spin-polarised): 6.7 min on 16 vCPUs (Intel Xeon).", "Our DFT code, r²SCAN single point with electric field gradients on a coarser k-mesh as a check (16 atoms, 432 k-points, spin-polarised): 98 s on 16 vCPUs (Intel Xeon).", "Our DFT code, r²SCAN single point (16 atoms, 507 k-points, spin-polarised): 91 s on 16 vCPUs (AMD EPYC).", "Together these used 2.6 vCPU-hours."]}}